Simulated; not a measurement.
{"formula": "Cu2InBSe4", "space_group": "I-4", "property": "point defect", "of": {"defect": "Mg on In's site"}, "method": {"name": "r²SCAN supercell at one k-point, searched from several starting structures in PBEsol, corrected for its size, and set against HSE06's band edges", "program": "VASP 6.6.1, with our DFT code for the band edges and the permittivity, and pydefect 0.10.1 for the correction", "known_error": "Twenty-four acceptors' levels were 0.26 eV from measured ones on average, and mostly too deep; formation energies were 0.5 eV off for Schottky and Frenkel pairs, nearly all in halides, and a like calculation of neutral oxygen vacancies was 0.8 eV off."}, "notes": ["Charges from +1 to −1 were calculated, in a supercell of 48 atoms whose images lie 10.3 Å apart. There, at one mean-value k-point, away from Γ, VASP relaxed eight defect structures with PBEsol, and then, with r²SCAN, the best at each charge that the defect held. A relaxation stops, often at its first step in the second functional, once it is predicted to gain under 4 meV more in the first or 8 meV in the second, and that gain is counted. One that runs out of steps may have up to 50 meV left. The size correction (after Kumagai and Oba) uses a static permittivity of 11.8.", "Only the nearest neighbours are listed, so longer bonds may be left out.", "The remaining notes are on the crystal's structure and ground state.", "r²SCAN puts Cu's and Ag's filled d levels too high, so such a compound's gap is typically 0.6 to 1.1 eV too narrow, and can close."], "caution": "Some of these results are doubtful; see the notes after them.", "structure": {"cell": {"a": 5.515, "c": 10.827}, "sites": [["Cu", "2a", 0, 0, 0], ["Cu", "2c", 0, 0.5, 0.25], ["In", "2b", 0, 0, 0.5], ["B", "2d", 0, 0.5, 0.75], ["Se", "8g", 0.2059, 0.2615, 0.8579]], "relaxed_in": "r²SCAN", "starting_structure": "a calculated one from the Open Quantum Materials Database"}, "values": {"host_band_gap_eV": 1.72, "stable_charges": [0, -1], "transition_levels": [{"charges": "0/-1", "above_valence_band_eV": 0.09, "below_conduction_band_eV": 1.63, "kind": "shallow acceptor"}], "formation_energy_with_fermi_level_at_valence_band_top_eV": {"0": 0.64, "-1": 0.72}, "formation_energy_with_fermi_level_in_mid_gap_eV": -0.14, "growth_for_these_energies": {"favours_the_defect": "most", "chemical_potentials_from_elements_at_0_K_eV": {"Mg": -2.63, "In": -1.5}, "in_equilibrium_with": ["the phases into which the crystal would decompose, in its place", "solid BSe from our own calculations", "solid Cu₂InSe₃ from OQMD", "solid MgSe from the Materials Project", "solid Cu₃BSe₄ from Alexandria"]}}, "ground_state": {"method": "r²SCAN", "program": "our DFT code", "energy_above_hull_meV_per_atom": 51, "magnetic_order": "none"}, "notes_on_the_results": {"notes": ["Aligned by the mean electrostatic potential, HSE06's valence-band top lies 0.55 eV below r²SCAN's, and its conduction-band bottom 0.18 eV above r²SCAN's, whose gap is 0.98 eV with the supercell's settings. Unless it is said below, a deep level stays put while those edges move, so its depth changes by that edge's shift.", "The level (0/−1) is shallow: no deeper state of its hole was found by a search that began in PBEsol, and a hydrogen-like model with a calculated band mass of 0.89 free-electron masses binds it by roughly 0.087 eV.", "At a charge of −1, it has 4 Se at 2.52 Å, where In had 4 Se at 2.59 Å.", "These energies put the crystal 51 meV per atom above its competing phases of other formulas, so it is taken as level with them, which narrows the chemical potentials' range or fixes them.", "With the Fermi level less than 0.99 eV below the conduction-band bottom its energy is below zero, so it would form until it had pushed the Fermi level back. No growth is in equilibrium with so unstable a crystal. Its own atoms' chemical potentials are on average 0.05 eV higher than those that are used, and one element's may be many times that, which would shift the formation energies, but not the levels."]}, "run_times": {"this_property": ["Our DFT code, r²SCAN single point (8 atoms, 4×4×4 k-mesh): 8 s on 4 vCPUs (AMD EPYC).", "Our DFT code, HSE06 single point with band energies (8 atoms, 5×5×5 k-mesh, bands at 2 k-points): 72 s on 16 vCPUs (AMD EPYC).", "Our DFT code, r²SCAN single point with band energies (8 atoms, 128 k-points, bands at 4 k-points): 11 s on 4 vCPUs (AMD EPYC).", "Our DFT code, r²SCAN DFPT Γ-point phonons, permittivity and Born charges with their ground state (8 atoms, 128 k-points, 432-point k-mesh for the density and further k-points of its own for the field's response): 2.2 min on 16 vCPUs (AMD EPYC).", "pydefect, finite-size charge corrections, 7 runs: 2 to 3 s each on 4 vCPUs, summing to 16 s.", "Its runs, timed or not, include those on the perfect crystal, and any on an element, but not those behind its hull of competing phases."]}}